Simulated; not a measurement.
{"formula": "Mg14ZnVO16", "space_group": "Pmmm", "property": "band gap and magnetic moments under pressure", "method": {"name": "r²SCAN+U (U = 1 eV on V), from cells of slightly less and more volume with the shape and atoms relaxed, at 0 K", "program": "dft", "known_error": "In our tests of r²SCAN on nine mostly stiff crystals without moments, the gap's dE/d ln V was on average 1.0 eV from the measured one and its dE/dP 7 meV per GPa, though a soft crystal's error per GPa can be many times that, and those tests say nothing of a magnet's slopes."}, "notes": ["The remaining notes are on the crystal's structure and ground state.", "In our tests on oxides, the gap in r²SCAN with a U missed measured ones by 0.5 eV on average, and was about as often too wide as too narrow.", "r²SCAN+U can choose the wrong magnetic order, or give one to a crystal that really has none."], "values": {"gap_slope_with_pressure_meV_per_GPa": 36.6, "gap_slope_with_log_volume_eV": -6.2, "least_direct_gap_slope_with_log_volume_eV": null, "log_moment_slope_with_log_volume": 0.08, "hydrostatic_bulk_modulus_GPa": 170}, "structure": {"cell": {"a": 4.219, "b": 8.438, "c": 8.438}, "sites": [["Mg", "1a", 0, 0, 0], ["Mg", "1c", 0, 0, 0.5], ["Mg", "2o", 0.5, 0.25, 0], ["Mg", "2p", 0.5, 0.2492, 0.5], ["Mg", "2s", 0.5, 0, 0.2499], ["Mg", "2t", 0.5, 0.5, 0.2489], ["Mg", "4u", 0, 0.2496, 0.2494], ["Zn", "1e", 0, 0.5, 0], ["V", "1g", 0, 0.5, 0.5], ["O", "1b", 0.5, 0, 0], ["O", "1d", 0.5, 0, 0.5], ["O", "1f", 0.5, 0.5, 0], ["O", "1h", 0.5, 0.5, 0.5], ["O", "2m", 0, 0.2461, 0], ["O", "2n", 0, 0.2451, 0.5], ["O", "2q", 0, 0, 0.2498], ["O", "2r", 0, 0.5, 0.2473], ["O", "4v", 0.5, 0.2507, 0.25]], "relaxed_in": "r²SCAN+U (U = 1 eV on V)", "starting_structure": "a calculated one from the Materials Project"}, "ground_state": {"method": "r²SCAN+U", "program": "dft", "energy_above_hull_meV_per_atom": 26, "band_gap_eV": 2.15, "magnetic_order": "antiferromagnetic"}, "notes_on_the_results": {"notes": ["With 2% less and more volume (steps of 0.02 in ln V), and the shape and atoms relaxed, in the same magnetic order, the pressure changes by +3.53 and −3.25 GPa, which is a bulk modulus of 170 GPa. Each 1% of volume changes a by 0.33%, b by 0.33% and c by 0.33%.", "The r²SCAN+U gap changes by +127 meV when squeezed and by −121 meV when stretched, so dE/d ln V is −6.20 eV and dE/dP is 36.6 meV per GPa.", "The least direct gap is given no slope, since the cell folds the bands of a smaller one.", "The integral of the spin density's size, which is 0.10 μB per atom, changes by −0.16% when squeezed and by +0.16% when stretched, so d ln m/d ln V is 0.08."]}, "run_times": {"this_property": ["r²SCAN+U relaxation in a fixed cell, 6 runs (64 atoms, 90 k-points, spin-polarised): from 82 s (1 step) to 1.9 min (3 steps) on 16 vCPUs (AMD EPYC), summing to 10 min.", "r²SCAN+U single point with band energies, 3 runs (64 atoms, 90 k-points, bands at 25 k-points, spin-polarised): 49 to 79 s each on 16 vCPUs (AMD EPYC), summing to 3.0 min.", "Together these used 3.4 vCPU-hours."]}}